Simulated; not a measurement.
{"material": "A free film of polar orthorhombic (Pca2₁) HfO2 with (111) faces, 4 layers of cations thick, at its crystal's own lattice, with 1 × (OH⁻ added on the polarisation's positive face and H⁺ added on its negative one) in the cell", "series": ["A free film of polar orthorhombic (Pca2₁) HfO2 with (111) faces, at its crystal's own lattice, with 1 × (OH⁻ added on the polarisation's positive face and H⁺ added on its negative one) in the cell. What changes is the thickness.", "A free film of polar orthorhombic (Pca2₁) HfO2 with (111) faces, 4 layers of cations thick, at its crystal's own lattice. What changes is what cancels the polarisation's bound charge.", "A free film of a compound in the phase polar orthorhombic (Pca2₁) with (111) faces, 4 layers of cations thick, at its crystal's own lattice, with 1 × (OH⁻ added on the polarisation's positive face and H⁺ added on its negative one) in the cell. What changes is the compound."], "method": "Plane-wave PAW DFT in VASP 6.6.1, with static nuclei and a 600 eV cutoff, on a neutral periodic film of Hf16O33H2 with 14 Å of vacuum and a dipole correction. It was cut from the crystal's r²SCAN+rVV10 structure (indexed on a cell of 5.225, 5.015 and 5.038 Å at 90.0°, 90.0° and 90.0°), with a face of 7.108 × 7.242 Å at 60.8°. Energies are on a 1×2 k-mesh that is shifted off Γ. Levels are on a 2×2 one with Γ, which can miss a band's edge, and so are HSE06's energies, as differences from r²SCAN+rVV10's. One-shot HSE06 is HSE06's energy and levels on r²SCAN+rVV10's orbitals, without self-consistency. There is no vibrational energy, substrate or electrode. The learned potential PET-MAD, with an electrostatic term of ours, relaxed 792 arrangements of a face on 1 cut of the crystal, with the inside held, and then 48 whole films. It also relaxed 3 starts made from the forms that like films take at another thickness or strain, in a smaller cell or in a like compound. With steps from PET-MAD, r²SCAN+rVV10 relaxed 3 structures, and this is the lowest that keeps the phase. The others ended +0.00 and +0.10 eV from it. No larger cell was searched, and no other phase unless this film or a like one fell into it. Every atom was free, with no symmetry. The other functionals' values are single points on that structure and on its crystal's. By our own marks, a film keeps its phase if at most a twentieth of its middle layers' bonds break, as few are new, and as vectors they lie within 0.35 Å of the crystal's on average. A bond that moves by over 1.2 Å counts as broken.", "known_errors": ["We have no measured energy for this sort of ending.", "The crystals' ionisation energies in HSE06, one-shot or self-consistent, against 9 from photoemission on oxides and GaN: 7% off on average (our mark is 10%), and 3 are too large in size; the changes between them are 71% off (mark 50%), and 24 of 27 go the right way. This missed our marks.", "A search with twice the effort, from another seed, found a lower form, by over 0.02 J/m², in 3 of 34 films with an ending or moved ions that keep their phase. The largest gain was 0.09 J/m², or 8% of their mean surface energy.", "The records give the forms so found, but a film with no such start may have missed as much.", "With hydrogen on the faces, the levels depend on which of several nearly tied arrangements is lowest. In 33 of our first 94 watered films with several forms, those within 0.1 eV of each other differed by over 0.5 eV in the vacuum's step, and by up to 1.9 eV, or 30% of an ionisation energy.", "In PBEsol, Quantum ESPRESSO's energies for each area differ from VASP's by 1.1% on average, in 82 of our bare films.", "On average over the 348 of our bare HfO2 films that had both, one-shot HSE06 differs from self-consistent HSE06 by 0.3% in the energy for each area, +0.05 eV (+0.6%) in the ionisation energy and +0.13 eV (+2.5%) in the gap.", "Another code, our DFT code, with its own PAW files, puts the polar, antipolar and tetragonal crystals' r²SCAN+rVV10 energies over the monoclinic's within 2.1 meV per cation of VASP's, and within 3.5%."], "thickness_at_the_crystal's_density_nm": 1.18, "r²SCAN+rVV10_phase": "Of the 81 bonds that its middle has as cut, it has broken 0, and it has made 0 new. As vectors they lie 0.08 Å from the crystal's. The coordination there is 6.8. So it keeps its phase.", "energies": {"about": "The film's energy over that of its crystal and the gases, for the area of its two faces, so it's their mean. The cell takes up 1 H2O, as free molecules at 0 K.", "surface_energy_J_per_m2": {"r²SCAN+rVV10": 1.281, "r²SCAN": 1.06, "PBEsol": 0.998, "LDA": 1.169, "one-shot HSE06": 0.973, "spread_as_percent_of_the_main_value": 24}, "the_compound's_usual_phase": "monoclinic (P2₁/c)", "the_film's_energy_over_that_phase's_crystal_and_the_gases_meV_per_cation": {"r²SCAN+rVV10": 493.8, "r²SCAN": 433.0, "PBEsol": 409.9, "LDA": 458.4, "one-shot HSE06": 413.0}, "its_own_crystal's_part_of_that_meV_per_cation": {"r²SCAN+rVV10": 44.8, "r²SCAN": 61.7, "PBEsol": 60.0, "LDA": 48.6, "one-shot HSE06": 71.9}, "energy_of_the_change_from_the_bare_film_eV": {"for": "each pair of charges", "r²SCAN+rVV10": -2.477, "r²SCAN": -2.274, "PBEsol": -2.172, "LDA": -2.596, "one-shot HSE06": -1.97, "methods_agree_on_the_sign": "yes"}}, "r²SCAN+rVV10_stress": {"about": "The film's stress beyond its crystal's, as the mean of its two faces. It's positive where a face would shrink, and x is along the cell's first axis.", "surface_stress_N_per_m": {"xx": 5.47, "yy": 2.99, "xy": 0.08}}, "r²SCAN+rVV10_polarisation": {"the_crystal's_bound_charge_by_formal_charges": "0.91 e on each face of the cell (33 μC/cm²), positive on the bottom", "opposite_charge_of_the_moved_ions_e": 1, "cations'_mean_shift_against_the_anions_along_x_y_and_the_normal_A": {"in_the_crystal": [0.204, -0.114, -0.168], "in_the_film's_middle": [0.203, -0.117, -0.18]}, "about_that_shift": "The film's is the crystal's, plus the mean change in each middle cation's offset from the centre of the 8 anions that are its nearest in the unstrained crystal.", "that_shift_in_the_middle_along_the_crystal's_as_percent_of_it": 103}, "levels_eV": {"the_top's_vacuum_over_the_bottom's": {"r²SCAN+rVV10": -0.43, "r²SCAN": -0.43, "PBEsol": -0.41, "LDA": -0.4}, "about_the_edges": "Against the vacuum beside each face. The film's own edges are its last filled and first empty levels, wherever in the film they lie. The crystal's edges are those of the bulk, placed by the mean potential at the middle layers' cations, so they leave out surface states and confinement.", "the_film's_own_edges": {"r²SCAN+rVV10": {"top": {"ionisation_energy": 6.09, "electron_affinity": 1.64}, "bottom": {"ionisation_energy": 6.52, "electron_affinity": 2.07}, "gap": 4.45}, "one-shot HSE06": {"top": {"ionisation_energy": 6.86, "electron_affinity": 1.17}, "bottom": {"ionisation_energy": 7.28, "electron_affinity": 1.6}, "gap": 5.69}}, "the_crystal's_edges": {"r²SCAN+rVV10": {"top": {"ionisation_energy": 6.59, "electron_affinity": 1.62}, "bottom": {"ionisation_energy": 7.02, "electron_affinity": 2.05}, "gap": 4.98}, "one-shot HSE06": {"top": {"ionisation_energy": 7.35, "electron_affinity": 1.11}, "bottom": {"ionisation_energy": 7.77, "electron_affinity": 1.54}, "gap": 6.23}}, "change_in_the_crystal's_ionisation_energy_from_the_bare_film_as_the_faces'_mean": {"r²SCAN+rVV10": -0.59, "one-shot HSE06": -0.59, "methods_agree_on_the_sign": "yes"}}, "r²SCAN+rVV10_structure": {"about": "Coordinations are Hoppe's effective ones, with their weighted bond lengths. An anion's charge is Bader's, with its hydrogens'. A face's anions are those down to 1.2 Å under its outer layer of cations.", "space_group_within_0.05_A": "P1", "its_cut_leaves_two_like_faces": false, "the_crystal": {"coordination": 6.8, "bond_A": 2.131, "bader_charge_e": 2.67, "anions": ["4 O on 3 cations at 2.10 Å, -1.32 e", "4 O on 4 cations at 2.17 Å, -1.34 e"]}, "layers_of_cations_from_the_top": {"coordination": [5.9, 6.8, 6.8, 6.1], "bond_A": [2.11, 2.131, 2.13, 2.135], "bader_charge_e": [2.64, 2.67, 2.66, 2.65]}, "spacings_between_them_A": [2.925, 2.937, 2.949], "their_changes_from_the_crystal's_percent": [-0.5, 0.0, 0.3], "each_face's_anions_and_any_foreign_ones_inside": {"top": ["1 O on 2 cations at 2.00 Å, -1.28 e", "4 O on 3 cations at 2.14 Å, -1.33 e", "2 O on 4 cations at 2.17 Å, -1.33 e", "1 OH on 2 cations at 2.19 Å, -0.70 e"], "bottom": ["1 O on 2 cations at 2.02 Å, -1.28 e", "4 O on 3 cations at 2.16 Å, -1.33 e", "2 O on 4 cations at 2.18 Å, -1.34 e", "1 OH on 2 cations at 2.25 Å, -0.69 e"]}, "cell_A": [[7.108, 0.0, 0.0], [3.538, 6.319, 0.0], [0.0, 0.0, 26.9]], "fractional_positions": {"H": "0.9514 0.9881 0.7389; 0.3775 0.8371 0.2611", "O": "0.9042 0.9419 0.7104; 0.3949 0.6484 0.6971; 0.9690 0.5424 0.6888; 0.4502 0.0188 0.6867; 0.8014 0.3216 0.6716; 0.3282 0.3688 0.6414; 0.7908 0.8636 0.6292; 0.1642 0.9535 0.6277; 0.5892 0.6326 0.5989; 0.0557 0.3334 0.5870; 0.6483 0.2252 0.5833; 0.1310 0.6759 0.5783; 0.4605 0.0211 0.5604; 0.9884 0.0462 0.5324; 0.4540 0.5411 0.5212; 0.8297 0.6355 0.5173; 0.2433 0.3159 0.4882; 0.7069 0.0269 0.4797; 0.3128 0.9078 0.4755; 0.7921 0.3610 0.4682; 0.1178 0.7044 0.4546; 0.6501 0.7284 0.4212; 0.1097 0.2229 0.4107; 0.4892 0.3218 0.4071; 0.8890 0.0005 0.3820; 0.3407 0.7337 0.3763; 0.9793 0.5882 0.3649; 0.4443 0.0483 0.3593; 0.7621 0.4060 0.3358; 0.3102 0.4009 0.3081; 0.7732 0.8967 0.3017; 0.0773 0.0528 0.3010; 0.4364 0.7188 0.2837", "Hf": "0.6393 0.6789 0.6693; 0.6441 0.1532 0.6605; 0.1310 0.6991 0.6601; 0.1297 0.2300 0.6583; 0.3235 0.3569 0.5580; 0.3076 0.8466 0.5566; 0.8030 0.8960 0.5519; 0.7884 0.3881 0.5468; 0.9847 0.0344 0.4498; 0.9703 0.5295 0.4448; 0.4575 0.5839 0.4431; 0.4501 0.0710 0.4388; 0.6397 0.7302 0.3399; 0.1206 0.2713 0.3361; 0.6330 0.2018 0.3360; 0.1213 0.7685 0.3259"}}, "run_times": ["a crystal's r²SCAN+rVV10 relaxation in VASP, with steps from PET-MAD (12 atoms): 430 s on 8 vCPUs (AMD EPYC).", "a search of the faces with the learned potential PET-MAD, 5 runs (48 to 51 atoms): 298 to 784 s each on 16 vCPUs (AMD EPYC, Intel Xeon).", "a film's r²SCAN+rVV10 relaxation in VASP, with steps from PET-MAD, 5 runs (48 to 51 atoms): 424 to 1,297 s each on 16 vCPUs (AMD EPYC, Intel Xeon).", "relaxations with the learned potential PET-MAD, 3 runs (48 to 51 atoms): 19 to 44 s each on 8 vCPUs (AMD EPYC, Intel Xeon).", "a film's single points in VASP, in r²SCAN+rVV10, r²SCAN, PBEsol and the LDA, with Bader's charges by critic2, 2 runs (48 to 51 atoms): 585 to 808 s each on 16 vCPUs (AMD EPYC).", "a film's one-shot HSE06 single point in VASP, after one in r²SCAN+rVV10, 2 runs (48 to 51 atoms): 739 to 1,024 s each on 16 vCPUs (AMD EPYC).", "a crystal's single points in VASP, in r²SCAN+rVV10, r²SCAN, PBEsol and the LDA, with Bader's charges by critic2, 2 runs (12 atoms): 207 to 257 s each on 8 vCPUs (AMD EPYC).", "a crystal's one-shot HSE06 single point in VASP, after one in r²SCAN+rVV10, 3 runs (12 atoms): 124 to 188 s each on 8 vCPUs (AMD EPYC).", "a crystal's r²SCAN+rVV10 relaxation in VASP, with steps from PET-MAD (12 atoms): 473 s on 16 vCPUs (AMD EPYC).", "a crystal's single points in VASP, in r²SCAN+rVV10, r²SCAN, PBEsol and the LDA, with Bader's charges by critic2 (12 atoms): 176 s on 16 vCPUs (AMD EPYC).", "a film's HSE06 single point in VASP, after one in r²SCAN+rVV10 (48 atoms): 3,039 s on 32 vCPUs (Intel Xeon).", "a crystal's HSE06 single point in VASP, after one in r²SCAN+rVV10 (12 atoms): 1,121 s on 32 vCPUs (AMD EPYC).", "a molecule's r²SCAN+rVV10 relaxation in VASP, and its single points in the other functionals (3 atoms): 457 s on 16 vCPUs (AMD EPYC)."]}